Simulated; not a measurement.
{"formula": "Sr2Cu(PO4)2", "space_group": "C2/m", "property": "surface energy and band edges", "of": {"face": "(2 0 -1)", "termination": "Sr, with O at 0.69 Å beneath it as cut"}, "method": {"name": "r²SCAN on a slab, with HSE06 for the band edges that are marked so", "program": "dft", "known_error": "Magnets with a gap are untested, and on ten faces of other crystals ionisation energies were on average 0.8 eV too low in r²SCAN and 0.4 eV off in HSE06, and up to 1.7 and 1.1 too low."}, "notes": ["The slab was started in the crystal's magnetic order, and no other was tried at the face.", "The moments are sizes, for each element's outermost atoms, however deep those lie. Each is within a sphere whose radius is about 0.4 of its atom's shortest bond, so a change in that bond at the face changes the value by that alone.", "The cut breaks 15.9 Sr–O (2.47 to 2.74 Å) bonds per nm², for the two new faces together.", "The slab's atoms weren't shaken in DFT, so any distortion that orders the orbitals at the face may have been missed. In our tests with a U on six faces whose ions have a choice of orbitals, shaking lowered two surface energies, by 12 and 23%.", "The slab is bare and stoichiometric. A learned potential (PET-OMat) chose its cut and starting positions, from which r²SCAN relaxed it, with its middle held. A reconstruction may have been missed.", "The remaining notes are on the crystal's structure and ground state.", "r²SCAN can choose the wrong magnetic order, or give one to a crystal that really has none."], "caution": "The crystal's structure or ground state is in some doubt; see the notes after the results.", "values": {"surface_energy_J_per_m2": 0.62, "ionisation_energy_eV": 4.92, "electron_affinity_eV": 3.05, "ionisation_energy_hse06_eV": 6.07, "electron_affinity_hse06_eV": 1.87, "gap_at_face_eV": 1.88, "tensile_surface_stress_averaged_over_directions_N_per_m": -0.7, "outer_atoms_move_out_from_slab_middle_A": {"Sr": -0.38}, "moment_within_spheres_of_topmost_atoms_μB": {"Cu": 0.69}, "their_moment_within_spheres_in_the_crystal_μB": {"Cu": 0.68}}, "structure": {"cell": {"a": 11.535, "b": 5.081, "c": 6.577, "beta": 106.52}, "sites": [["Sr", "4i", 0.3287, 0, 0.2836], ["Cu", "2a", 0, 0, 0], ["P", "4i", 0.3576, 0, 0.7914], ["O", "4i", 0.2288, 0, 0.6403], ["O", "4i", 0.451, 0, 0.6696], ["O", "8j", 0.1301, 0.2547, 0.061]], "relaxed_in": "r²SCAN", "starting_structure": "a calculated one from the Materials Project", "slab": {"atoms": 130, "thickness_A": 24.5, "surface_cell": {"a": 7.84, "b": 10.16, "gamma": 108.9}}}, "ground_state": {"method": "r²SCAN", "program": "dft", "energy_above_hull_meV_per_atom": 0, "magnetic_order": "antiferromagnetic"}, "notes_on_the_results": {"notes": ["The remaining notes are on the crystal's structure and ground state.", "Without a U, the gap in r²SCAN of a compound with moments on an open d shell can be several times too narrow."]}, "run_times": {"this_property": ["The learned potential PET-OMat, first guess at the structure, which DFT may not use (26 atoms): 14 s on 4 vCPUs (AMD EPYC).", "The learned potential PET-OMat, screening and relaxations of candidate slabs, 4 runs: from 2.5 min (at most 96 atoms, 1 face) to 14 min (at most 200 atoms, 5 faces) on 16 vCPUs (AMD EPYC), summing to 28 min.", "r²SCAN relaxation in a fixed cell, 6 runs (6 k-points, spin-polarised, cell with vacuum): from 37 s (52 atoms, 6 steps) to 2.2 min (130 atoms, 4 steps) on 16 vCPUs (AMD EPYC), summing to 7.8 min.", "r²SCAN single point, 12 runs (spin-polarised): from 10 s (26 atoms, 30 k-points) to 2.3 min (78 atoms, 12 k-points, cell with vacuum) on 16 vCPUs, summing to 10 min.", "r²SCAN single point with band energies, 4 runs (spin-polarised): from 10 s (26 atoms, 24 k-points, bands at 1 k-point) to 5.9 min (130 atoms, 6 k-points, bands at 17 k-points, cell with vacuum) on 16 vCPUs (AMD EPYC), summing to 12 min.", "HSE06 single point with band energies (26 atoms, 24 k-points, bands at 5 k-points, spin-polarised): 78 s on 16 vCPUs (AMD EPYC).", "HSE06 single point, 3 runs (4 k-points, spin-polarised, cell with vacuum): from 1.8 min (52 atoms) to 3.7 min (78 atoms) on 16 vCPUs (AMD EPYC), summing to 7.8 min.", "Together these used 18 vCPU-hours.", "These runs were for 3 cuts of its faces together."]}}